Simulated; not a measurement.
{"formula": "Sc4AgZn2Ga", "space_group": "R-3m", "property": "electric field gradients and quadrupole couplings", "method": {"name": "r²SCAN", "program": "dft", "known_error": "In our tests on 74 crystals, 83 quadrupole couplings of various elements lay typically 10% from the measured ones, and within 25% four times in five, though small ones can be far off."}, "notes": ["The gradients are for atoms at rest. Vzz is the tensor's principal value of largest size. A coupling is the size of eQVzz/h, for the isotope's tabulated quadrupole moment Q (Stone, IAEA, INDC(NDS)-0833, 2021). A site's number counts its element's sites in the structure's order."], "caution": "Some of these results are doubtful; see the notes after them.", "structure": {"cell": {"a": 4.746, "c": 23.266}, "sites": [["Sc", "6c", 0, 0, 0.1267], ["Sc", "6c", 0, 0, 0.3766], ["Ag", "3a", 0, 0, 0], ["Zn", "6c", 0, 0, 0.2522], ["Ga", "3b", 0, 0, 0.5]], "relaxed_in": "r²SCAN", "starting_structure": "a calculated one from the Alexandria database"}, "values": {"sites": {"Sc1": {"Vzz_1e21_V_per_m2": -0.28, "asymmetry": 0.0, "isotope": "45Sc", "quadrupole_coupling_size_MHz": 1.47, "highest_NQR_line_MHz": 0.316}, "Sc2": {"Vzz_1e21_V_per_m2": 0.37, "asymmetry": 0.0, "isotope": "45Sc", "quadrupole_coupling_size_MHz": 1.95, "highest_NQR_line_MHz": 0.418}, "Ag": {"Vzz_1e21_V_per_m2": 0.12, "asymmetry": 0.0}, "Zn": {"Vzz_1e21_V_per_m2": 0.29, "asymmetry": 0.0, "isotope": "67Zn", "quadrupole_coupling_size_MHz": 0.854, "highest_NQR_line_MHz": 0.256}, "Ga": {"Vzz_1e21_V_per_m2": -0.54, "asymmetry": 0.0, "Vzz_axis": "along c (towards a neighbouring Sc)", "isotope": "69Ga", "quadrupole_coupling_size_MHz": 2.24, "highest_NQR_line_MHz": 1.12}}}, "ground_state": {"method": "r²SCAN", "program": "dft", "energy_above_hull_meV_per_atom": 17, "magnetic_order": "none"}, "notes_on_the_results": {"notes": ["By Löwdin's projections, Ga's p orbital along the axis of Vzz holds 1.06 electrons, and the two across it 1.04 each on average. These counts move charge from anions to cations, so they compare only between sites with like neighbours, and to about 0.03 electron. In our tests an imbalance of under 0.2 electron followed the gradient poorly.", "At Sc1, Sc2, Ag and Zn, a coarser mesh of k-points may change the gradient by up to a quarter, or by 0.04 × 10²¹ V/m² where it is small."]}, "run_times": {"this_property": ["r²SCAN single point with electric field gradients, 2 runs (8 atoms): 8 s (1,323 k-points) and 17 s (2,916 k-points) on 16 vCPUs (AMD EPYC).", "r²SCAN single point (8 atoms, 784 k-points): 25 s on 4 vCPUs (AMD EPYC).", "Together these used 8.3 vCPU-minutes."]}}